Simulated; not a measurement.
{"formula": "TiW", "space_group": "Pmmn", "property": "plasma frequency and Fermi velocity", "method": {"name": "r²SCAN", "program": "The DFT code and BoltzTraP2 26.3.1", "known_error": "In our tests on 28 metals, its plasma frequencies missed the measured ones by 13% in the median and were mostly too high, most of all in the magnets Fe and FeSn, at 1.7 and 2.6 times the measured."}, "notes": ["BoltzTraP2 interpolated the bands from 2426 irreducible k-points. The sums over the Fermi surface are at 300 K, without spin–orbit coupling. The plasma frequency is Drude's, unscreened. All electrons are taken to have one mean free path λ, which isn't calculated. Correlations that make electrons heavier are left out."], "values": {"plasma_frequency_eV": 4.0, "rms_fermi_velocity_1e5_m_per_s": 3.13, "resistivity_times_mean_free_path_1e-16_ohm_m2": 10.7, "lowest_plasma_frequency_eV": 3.04, "highest_plasma_frequency_eV": 5.3, "resistivity_times_mean_free_path_along_best_axis_1e-16_ohm_m2": 6.23, "resistivity_times_mean_free_path_along_worst_axis_1e-16_ohm_m2": 19.5}, "structure": {"origin_choice": 2, "cell": {"a": 4.503, "b": 6.365, "c": 9.03}, "sites": [["Ti", "2a", 0.25, 0.25, 0.1197], ["Ti", "2a", 0.25, 0.25, 0.6436], ["Ti", "4e", 0.25, 0.0017, 0.3816], ["W", "2b", 0.25, 0.75, 0.1205], ["W", "2b", 0.25, 0.75, 0.6386], ["W", "4e", 0.25, 0.5015, 0.8744]], "relaxed_in": "r²SCAN", "starting_structure": "a calculated one from the Open Quantum Materials Database"}, "ground_state": {"method": "r²SCAN", "program": "dft", "energy_above_hull_meV_per_atom": 46, "magnetic_order": "none"}, "notes_on_the_results": {"notes": ["The plasma frequency is 5.30 eV along b, 3.28 along a and 3.04 along c, with a root mean square of 4.00.", "The resistivity times λ is 6.23 × 10⁻¹⁶ Ω m² along b, 14.8 along a and 19.5 along c, with a harmonic mean of 10.7."]}, "run_times": {"this_property": ["r²SCAN single point with band energies, 12 runs (16 atoms, 180 k-points): from 15 s (bands at 64 k-points) to 48 s (bands at 808 k-points) on 16 vCPUs (AMD EPYC), summing to 6.2 min.", "BoltzTraP2, band interpolation and Boltzmann transport, 5 runs (16 atoms): from 3 s (17 bands, 64 irreducible k-points) to 32 s (18 bands, 2,426 irreducible k-points) on 4 vCPUs (AMD EPYC), summing to 50 s.", "Together these used 1.7 vCPU-hours."]}}